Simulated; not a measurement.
{"formula": "Cs2TlCu2Br7", "space_group": "I4/mmm", "property": "relaxed structure and formation energy", "method": {"name": "r²SCAN+rVV10", "program": "our DFT code"}, "notes": ["A learned potential took the relaxation's first steps, and DFT finished it. No distortion of lower symmetry was looked for, except any that an order of spins or orbitals brings, so the crystal may be unstable against one.", "The values with spin–orbit coupling rest on a further run, with no atom moved. All the others leave it out. In our tests on six compounds, our DFT code and VASP differed by 0.01 eV per atom on average in the coupling's effect on the formation energy.", "The hull is built from a list of measured and predicted phases of these elements, in the same method. Most of those were relaxed by a learned potential and then loosely by DFT, which in a few left the potential's cell as it was.", "In our tests the cohesive energies of 22 transition metals missed by 0.4 eV per atom on average, and a compound carries its elements' errors in proportion.", "Without spin–orbit coupling, which lowers free atoms of Tl, Pb, Bi and Po, the cohesive energy is too high.", "The states at the Fermi level are averaged over about 0.1 eV.", "A label such as Br1 counts that element's sites, in the structure's order.", "The formation energy is relative to bcc Cs, hcp Tl, fcc Cu and solid Br₂.", "Our list of phases has no other structure of this formula, so none was compared.", "r²SCAN binds monovalent Cu in halides too weakly against divalent Cu and the metal, by 0.3 to 0.5 eV for each Cu atom in our tests against measurement. So it makes the real CuCl, CuBr and CuI unstable, and halides with less Cu too stable."], "caution": "Some of these results are doubtful; see the notes after them.", "values": {"formation_energy_eV_per_atom": -1.057, "energy_above_hull_meV_per_atom": 33, "cohesive_energy_eV_per_atom": 2.94, "band_gap_eV": 0.0, "states_at_fermi_level_per_eV_per_atom": 0.21, "unenhanced_sommerfeld_coefficient_mJ_per_K2_per_mol_of_atoms": 0.5, "density_g_per_cm3": 5.32, "volume_Å3_per_atom": 30.09, "magnetic_order": "none", "formation_energy_with_spin_orbit_eV_per_atom": -1.04, "band_gap_with_spin_orbit_eV": 0.0, "states_at_fermi_level_with_spin_orbit_per_eV_per_atom": 0.22, "dimensions_of_bonding": 3, "is_polar": false, "nearest_neighbours_Å": {"Cu–Br": 2.52, "Tl–Br": 3.51, "Cs–Br": 3.61}, "neighbours": {"Cs": "9 Br (5 at 3.61 and 4 at 3.65 Å)", "Tl": "12 Br (8 at 3.51 and 4 at 3.65 Å) [TlBr₁₂ cuboctahedron]", "Cu": "6 Br (1 at 2.52, 1 at 2.53 and 4 at 2.59 Å) [CuBr₆ octahedron, angles 87 to 93°]", "Br1": "2 Cu at 2.52 Å (180° apart) and 4 Tl at 3.65 Å", "Br2": "1 Cu at 2.53 Å and 5 Cs (1 at 3.61 and 4 at 3.65 Å)", "Br3": "2 Cu at 2.59 Å (173° apart), 2 Tl at 3.51 Å and 2 Cs at 3.61 Å"}, "lowest_mixture_of_other_formulas": [{"formula": "CsCuBr3", "space_group": "I4/mmm", "share_of_atoms": 0.833, "formation_energy_eV_per_atom": -1.117, "structure_is_by_analogy": true}, {"formula": "TlBr", "space_group": "Pm-3m", "share_of_atoms": 0.167, "formation_energy_eV_per_atom": -0.954, "structure_is_from": "the Materials Project"}], "energy_above_that_mixture_meV_per_atom": 33}, "structure": {"cell": {"a": 5.162, "c": 27.104}, "sites": [["Cs", "4e", 0, 0, 0.1805], ["Tl", "2a", 0, 0, 0], ["Cu", "4e", 0, 0, 0.4069], ["Br", "2b", 0, 0, 0.5], ["Br", "4e", 0, 0, 0.3137], ["Br", "8g", 0, 0.5, 0.0876]], "relaxed_in": "r²SCAN+rVV10", "before_relaxation": {"source": "a calculated one from the Alexandria database", "space_group": "I4/mmm", "cell": {"a": 5.287, "c": 27.63}, "sites": [["Cs", "4e", 0, 0, 0.1793], ["Tl", "2a", 0, 0, 0], ["Cu", "4e", 0, 0, 0.4074], ["Br", "2b", 0, 0, 0.5], ["Br", "4e", 0, 0, 0.3155], ["Br", "8g", 0, 0.5, 0.087]]}}, "notes_on_the_results": {"notes": ["Through its 12 Br, Tl shares faces with 4 Tl and 8 Cu, and corners with 4 Tl. Through its 6 Br, Cu shares faces with 4 Tl, and corners with 5 Cu (Cu–Br–Cu 173 to 180°). That count leaves out Cs.", "No lower state came from starting with parallel or opposed spins.", "In our runs, under 1% of the halogen-rich crystals that began from a measured structure were metals without moments. So the real crystal may distort, split its valences or take moments, and have a gap, though HSE06 seldom opened one in such a metal's own structure."], "on_the_method": {"known_error": "On compounds with a large volume per atom in our tests, it missed measured formation enthalpies by 0.06 eV per atom and volumes by 1.7% on average. Its competing phases and elements may have used any of our builds. Put on one zero, their energies agreed within 0.13 meV per atom in nine of ten, but about one magnetic run in fifty ended in another state."}}, "run_times": {"relaxation_and_ground_state": ["The learned potential PET-MAD, first guess at the structure, which DFT may not use (12 atoms): 8 s on 4 vCPUs (AMD EPYC).", "Our DFT code, r²SCAN+rVV10 single point, 8 runs (12 atoms): from 14 s (64 k-points, light settings) to 43 s (64 k-points, spin-polarised, light settings) on 4 vCPUs (Intel Xeon), summing to 3.4 min.", "Our DFT code, r²SCAN+rVV10 single point, 8 runs (24 atoms, spin-polarised, light settings): from 10 s (32 k-points) to 22 s (36 k-points) on 16 vCPUs (Intel Xeon), summing to 2.1 min.", "Our DFT code, r²SCAN+rVV10 relaxation, 2 runs (12 atoms): 11 s (100 k-points, 5 steps) and 11 s (256 k-points, 4 steps) on 16 vCPUs (Intel Xeon).", "Our DFT code, r²SCAN+rVV10 single point with band energies (12 atoms, 128 k-points, bands at 91 k-points): 18 s on 16 vCPUs (Intel Xeon).", "Our DFT code, r²SCAN+rVV10 single point with density of states (12 atoms, 64 k-points, 512-point k-mesh for the density of states): 12 s on 16 vCPUs (Intel Xeon).", "Our DFT code, r²SCAN+rVV10+SOC single point with density of states (12 atoms, 64 k-points, 512-point k-mesh for the density of states): 32 s on 16 vCPUs (Intel Xeon).", "Together these used 70 vCPU-minutes."]}}